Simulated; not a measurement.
{"formula": "PbC10N2H8Br2", "space_group": "C2/m", "property": "Seebeck coefficient against doping and temperature", "of": {"carriers": "electrons"}, "method": {"name": "Boltzmann equation at a constant relaxation time, on HSE06's bands with spin–orbit coupling, as our own script fitted them to its levels and r²SCAN's", "program": "The DFT code and BoltzTraP2 26.3.1", "known_error": "In our only tests with gaps over 1 eV in r²SCAN, on three oxides and TiCoSb, whose gaps reach 2.2 eV, it fell short of all 14 measured coefficients, typically by a third. Our checks add no k-points between the lines that a note describes, so a value can occasionally be off by several times what they show, above all where many bands cross near an edge, as in a supercell."}, "notes": ["Each mass is that of one parabolic band with as many electrons and the same conductivity or Seebeck coefficient.", "The values without an axis are for grains of all orientations side by side. In so low a symmetry the axes are the conductivity's principal ones, which are found anew at each doping and temperature.", "While one sign of carrier conducts, the coefficient depends on how the relaxation time changes with energy, and not on its length. The second set of values has scattering in proportion to the density of states, which in doped crystals missed measurements by more, nearly always falling short, and sometimes had the wrong sign.", "The highest power factor is sought among the dopings of 10¹⁷ to 10²¹ per cm³ that give the coefficient the carriers' own sign, and leave the Fermi level within 0.5 eV of the gap.", "Doping only moves the Fermi level in the static crystal's bands, which is crude at 10²¹ per cm³. Phonon drag and polarons are left out, and whether the crystal can be so doped or so heated isn't calculated.", "The remaining notes are on the crystal's structure and ground state.", "Without spin–orbit coupling, the gap in r²SCAN+rVV10 of a halide of Tl or Pb is typically about 10% too narrow."], "structure": {"cell": {"a": 12.064, "b": 12.419, "c": 4.135, "beta": 97.69}, "sites": [["N", "4g", 0, 0.2146, 0], ["H", "8j", 0.1475, 0.2228, 0.8], ["H", "8j", 0.1551, 0.4202, 0.7921], ["Pb", "2a", 0, 0, 0], ["C", "4g", 0, 0.4405, 0], ["C", "8j", 0.0823, 0.2701, 0.8902], ["C", "8j", 0.0856, 0.3815, 0.8858], ["Br", "4i", 0.1825, 0, 0.5722]], "relaxed_in": "r²SCAN+rVV10", "starting_structure": "a measured one from the Crystallography Open Database"}, "values": {"net_doping_per_cm3": [1e+18, 1e+19, 1e+20, 1e+21], "seebeck_coefficient_microvolt_per_K": {"300 K": [-614, -416, -223, -55], "600 K": [-683, -485, -287, -92], "900 K": [-712, -514, -315, -112]}, "seebeck_coefficient_with_scattering_by_density_of_states_microvolt_per_K": {"300 K": [-565, -367, -174, -4], "600 K": [-641, -443, -245, null], "900 K": [null, null, null, null]}, "seebeck_coefficient_by_axis_microvolt_per_K": {"best conducting": {"300 K": [-610, -412, -218, -46], "600 K": [-676, -478, -280, -83], "900 K": [-706, -507, -308, -105]}, "second": {"300 K": [-610, -412, -218, -49], "600 K": [-676, -478, -280, null], "900 K": [-706, -508, -309, -108]}, "third": {"300 K": [-643, -445, -252, -94], "600 K": [-721, -522, -325, -127], "900 K": [-741, -542, -343, -135]}}, "conductivity_over_relaxation_time_1e18_per_ohm_m_s": {"300 K": [0.011, 0.11, 1.0, 6.9], "600 K": [0.0069, 0.068, 0.66, 4.7], "900 K": [0.0046, 0.045, 0.44, 3.3]}, "conductivity_over_relaxation_time_by_axis_1e18_per_ohm_m_s": {"best conducting": {"300 K": [0.018, 0.18, 1.7, 11], "600 K": [0.011, 0.11, 1.0, 7.0], "900 K": [0.007, 0.07, 0.67, 4.9]}, "second": {"300 K": [0.011, 0.11, 1.0, 6.5], "600 K": [0.0065, 0.065, 0.62, 4.3], "900 K": [0.0042, 0.042, 0.4, 3.0]}, "third": {"300 K": [0.0038, 0.038, 0.38, 3.5], "600 K": [0.0032, 0.032, 0.32, 2.7], "900 K": [0.0025, 0.025, 0.25, 2.1]}}, "fermi_level_above_the_conduction_band_bottom_eV": {"300 K": [-0.12, -0.06, 0.0, 0.1], "600 K": [-0.31, -0.19, -0.07, 0.07], "900 K": [-0.52, -0.35, -0.16, 0.04]}, "conductivity_mass_in_electron_masses": {"300 K": [2.6, 2.6, 2.7, 4.1], "600 K": [4.1, 4.1, 4.3, 6.0], "900 K": [6.2, 6.2, 6.4, 8.5]}, "seebeck_mass_in_electron_masses": {"300 K": [2.5, 2.5, 2.5, 1.9], "600 K": [2.2, 2.2, 2.1, 1.6], "900 K": [1.8, 1.8, 1.8, 1.4]}, "highest_power_factor_over_relaxation_time_1e10_W_per_m_K2_s": {"300 K": 5.6, "600 K": 6.9, "900 K": 6.1}, "doping_at_that_power_factor_per_cm3": {"300 K": 2e+20, "600 K": 3e+20, "900 K": 4e+20}, "seebeck_coefficient_at_that_power_factor_microvolt_per_K": {"300 K": -168, "600 K": -193, "900 K": -198}, "gap_of_these_bands_eV": 2.97}, "ground_state": {"method": "r²SCAN+rVV10", "program": "dft", "energy_above_hull_meV_per_atom": 192, "magnetic_order": "none"}, "notes_on_the_results": {"notes": ["The bands are r²SCAN's, corrected by a fit to HSE06's own levels at 54 k-points. Near the edges the fit misses a point that is left out of it by about 1 meV, on average.", "The bands have a gap of 2.97 eV, against a gap of 2.27 eV in r²SCAN with spin–orbit coupling.", "Within 0.3 eV of their bottom, the conduction bands have minima at the zone-boundary point k = (1, 0, −0.5) (one valley). Here k is in the reciprocal axes of the conventional cell. Valleys with a barrier of under 15 meV between them count as one. Where two bands cross, the interpolation can make the crossing look like a valley.", "The sums count the calculated bands' states within 1.2 eV of the band edges, with BoltzTraP2's limit on the Fermi function's argument (fd._FD_XMAX) set to 60. For the second set, our script finds the mean squared velocity at each energy in bins of 0.005 meV, on up to eight randomly shifted k-meshes.", "BoltzTraP2 interpolated the bands from 2,792 k-points that symmetry leaves distinct, and misses further points near the edges by about 1 meV. The crystal's lattice planes lie up to 8.6 Å apart, so each k-point near a band edge was put on a line of 16 across the zone, at right angles to those planes. As a check, the sums were repeated with lines of half as many, with other random shifts. That changes the given tables of Seebeck coefficients and conductivities by 5% or less, with a coefficient's size taken as at least 86 μV/K and at most 500. Any that it changes by over 5%, or doesn't give, is null, as is an axis's coefficient wherever its conductivity is. So is any mass or power factor that rests on one, or itself changes by over 10%, or whose best doping isn't settled."]}, "run_times": {"this_property": ["r²SCAN single point (23 atoms, 40 k-points): 11 s on 4 vCPUs (AMD EPYC).", "r²SCAN single point (23 atoms, 135 k-points): 8 s on 16 vCPUs (AMD EPYC).", "r²SCAN single point with band energies, 3 runs (23 atoms, 40 k-points): from 7 s (bands at 40 k-points) to 12 s (bands at 34 k-points) on 16 vCPUs (AMD EPYC), summing to 27 s.", "r²SCAN+SOC single point with band energies, 5 runs (23 atoms, 40 k-points): from 12 s (bands at 6 k-points) to 36 s (bands at 107 k-points) on 16 vCPUs (AMD EPYC), summing to 1.9 min.", "Gaussian-process model of a hybrid's correction to the bands, 3 runs: 1 s each on 4 vCPUs (Intel Xeon), summing to 3 s.", "HSE06+SOC single point with band energies, 2 runs (23 atoms, 12 k-points, light settings): 99 s (bands at 20 k-points) and 2.5 min (bands at 28 k-points) on 16 vCPUs (AMD EPYC).", "r²SCAN+SOC single point with band energies, 16 runs (23 atoms, 40 k-points): from 40 s (bands at 161 k-points) to 2.6 min (bands at 160 k-points) on 16 vCPUs (Intel Xeon), summing to 25 min.", "BoltzTraP2, band interpolation and Boltzmann transport, 2 runs (23 atoms, 6 bands): 14 s (1,348 irreducible k-points) and 57 s (2,792 irreducible k-points) on 4 vCPUs (AMD EPYC).", "BoltzTraP2, band interpolation and search for valleys (23 atoms, 6 bands, 226 irreducible k-points): 3 s on 4 vCPUs (AMD EPYC).", "Together these used 8.5 vCPU-hours."]}}